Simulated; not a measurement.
{"formula": "LaMnAl11O19", "space_group": "P6_3mc", "property": "band gap", "method": {"name": "HSE06, without phonons or spin–orbit coupling", "program": "dft", "known_error": "In our tests on 44 magnetic insulators of 3d metals, HSE06 missed the measured gap, mostly an edge of absorption, by 0.7 eV on average, and was usually too wide."}, "notes": ["Whether the gap is direct is judged in the zone of the magnetic cell, which is twice as large as the crystal's primitive cell and folds its bands.", "Excitations within a partly filled d shell can absorb light far below this gap.", "The remaining notes are on the crystal's structure and ground state.", "r²SCAN+U can choose the wrong magnetic order, or give one to a crystal that really has none."], "values": {"band_gap_eV": 5.12, "gap_type": "direct", "least_direct_gap_eV": 5.12, "sizes_of_the_largest_moments_within_atomic_spheres_μB": {"Mn": 3.95}}, "structure": {"cell": {"a": 5.602, "c": 22.21}, "sites": [["La", "2b", "1/3", "2/3", -0.0017], ["Mn", "2b", "1/3", "2/3", 0.2719], ["Al", "2a", 0, 0, 0.2499], ["Al", "2a", 0, 0, 0.4835], ["Al", "2b", "1/3", "2/3", 0.4352], ["Al", "2b", "1/3", "2/3", 0.5559], ["Al", "2b", "1/3", "2/3", 0.7219], ["Al", "6c", 0.1668, 0.8332, 0.8548], ["Al", "6c", 0.1683, 0.8317, 0.138], ["O", "2a", 0, 0, 0.1016], ["O", "2a", 0, 0, 0.4012], ["O", "2b", "1/3", "2/3", 0.1816], ["O", "2b", "1/3", "2/3", 0.8036], ["O", "6c", 0.145, 0.855, 0.3047], ["O", "6c", 0.1567, 0.8433, 0.6963], ["O", "6c", 0.1804, 0.8196, 0.4958], ["O", "6c", 0.4935, 0.5065, 0.8984], ["O", "6c", 0.4967, 0.5033, 0.0943]], "relaxed_in": "r²SCAN+U (U = 1.7 eV on Mn)", "starting_structure": "a guess, made by putting other elements into another crystal's structure, and relaxing or resizing it with learned potentials"}, "ground_state": {"method": "r²SCAN+U", "program": "dft", "energy_above_hull_meV_per_atom": 0, "band_gap_eV": 3.35, "magnetic_order": "antiferromagnetic"}, "run_times": {"this_property": ["HSE06 single point with band energies (128 atoms, 6 k-points, bands at 2 k-points, spin-polarised): 3.0 min on 32 vCPUs (AMD EPYC)."]}}